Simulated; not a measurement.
{"formula": "BaMg3TiN4", "space_group": "Cm", "property": "relaxed structure and formation energy", "method": {"name": "r²SCAN", "program": "dft", "known_error": "On compounds other than oxides and halides in our tests, it missed measured formation enthalpies by 0.06 eV per atom and volumes by 1.6% on average. Its competing phases and elements may have used any of our builds. Put on one zero, their energies agreed within 0.13 meV per atom in nine of ten, but about one magnetic run in fifty ended in another state."}, "notes": ["A learned potential took the relaxation's first steps, and DFT finished it. No distortion of lower symmetry was looked for, except any that an order of spins or orbitals brings, so the crystal may be unstable against one.", "The hull is built from a list of measured and predicted phases of these elements, in the same method. Most of those were relaxed by a learned potential and then loosely by DFT, which in a few left the potential's cell as it was.", "In our tests the cohesive energies of 22 transition metals missed by 0.4 eV per atom on average, and a compound carries its elements' errors in proportion.", "A label such as Mg1 counts that element's sites, in the structure's order.", "The formation energy is relative to bcc Ba, hcp Mg, ω-Ti (lower in r²SCAN than its usual form) and N₂ molecules.", "Our list of phases has no other structure of this formula, so none was compared.", "The gap in r²SCAN is typically 20 to 30% too narrow, by our tests."], "values": {"formation_energy_eV_per_atom": -1.201, "energy_above_hull_meV_per_atom": 0, "cohesive_energy_eV_per_atom": 4.65, "band_gap_eV": 2.65, "gap_is_direct": false, "least_direct_gap_eV": 2.89, "density_g_per_cm3": 4.16, "volume_Å3_per_atom": 13.93, "magnetic_order": "none", "dimensions_of_bonding": 3, "is_polar": true, "nearest_neighbours_Å": {"Ti–N": 1.88, "Mg–N": 2.04, "Ba–N": 2.84}, "neighbours": {"Ba": "8 N at 2.84 to 3.11 Å [BaN₈ cube]", "Mg1, Mg2 and Mg3": "4 N at 2.04 to 2.31 Å [MgN₄, with angles of 86 to 123°]", "Ti": "4 N (1 at 1.88, 1 at 1.93 and 2 at 2.01 Å) [TiN₄, with angles of 99, 107, 113 and 122°]", "N1": "4 Mg (1 at 2.04, 2 at 2.07 and 1 at 2.13 Å) and 2 Ba at 2.84 Å", "N2": "2 Ti at 2.01 Å, 2 Mg at 2.10 and 2.25 Å and 2 Ba at 3.11 Å", "N3 and N4": "1 Ti at 1.88 to 1.93 Å, 3 Mg at 2.10 to 2.31 Å and 2 Ba at 2.94 to 3.00 Å"}, "shortest_distances_of_other_pairs_Å": {"Mg–Mg": 2.86, "Mg–Ti": 2.86, "Ba–Mg": 3.29, "Ba–Ti": 3.45, "Ba–Ba": 3.52, "Ti–Ti": 3.52}, "lowest_mixture_of_other_formulas": [{"formula": "Mg3N2", "space_group": "Ia-3", "share_of_atoms": 0.556, "formation_energy_eV_per_atom": -0.922, "structure_is_from": "the Materials Project"}, {"formula": "BaTiN2", "space_group": "P4/nmm", "share_of_atoms": 0.444, "formation_energy_eV_per_atom": -1.525, "structure_is_by_analogy": true}], "energy_above_that_mixture_meV_per_atom": -11}, "structure": {"cell": {"a": 11.807, "b": 3.516, "c": 8.434, "beta": 134.28}, "sites": [["Ba", "2a", 0, 0, 0], ["Mg", "2a", 0.1848, 0, 0.5553], ["Mg", "2a", 0.3748, 0, 0.1948], ["Mg", "2a", 0.651, 0, 0.8303], ["Ti", "2a", 0.8204, 0, 0.4572], ["N", "2a", 0.2541, 0, 0.8546], ["N", "2a", 0.4044, 0, 0.6183], ["N", "2a", 0.62, 0, 0.3696], ["N", "2a", 0.7781, 0, 0.1967]], "relaxed_in": "r²SCAN", "before_relaxation": {"source": "a calculated one, made by putting other elements into a structure from the Materials Project or the Crystallography Open Database and relaxing it with the learned potential PET-OMat", "space_group": "Cm", "cell": {"a": 11.913, "b": 3.551, "c": 8.499, "beta": 134.34}, "sites": [["Ba", "2a", 0, 0, 0], ["Mg", "2a", 0.1836, 0, 0.5537], ["Mg", "2a", 0.3734, 0, 0.1941], ["Mg", "2a", 0.6497, 0, 0.8272], ["Ti", "2a", 0.8181, 0, 0.4548], ["N", "2a", 0.2535, 0, 0.8532], ["N", "2a", 0.403, 0, 0.6148], ["N", "2a", 0.6187, 0, 0.369], ["N", "2a", 0.7763, 0, 0.1948]]}}, "notes_on_the_results": {"notes": ["Through its 8 N, Ba shares faces with 2 Ba, edges with 9 Mg and 3 Ti, and corners with 6 Mg and 2 Ti. Through its 4 N, Mg1 shares edges with 3 Ba and 2 Ti, and corners with 2 Ba and 8 Mg (Mg–N–Mg 97 to 168°). Through their 4 N, Mg2 and Mg3 each share edges with 3 Ba and 2 Mg, and corners with 2 Ba, 5 Mg (Mg–N–Mg 97 to 168°) and 3 Ti. Through its 4 N, Ti shares edges with 3 Ba and 2 Mg, and corners with 2 Ba, 6 Mg and 2 Ti (Ti–N–Ti 122°).", "The relaxed crystal is itself among the listed phases, one from our own calculations.", "No moments survive from a start with parallel spins.", "The band gap is indirect, from a point near k = (0, 0.18, 0) to a point near k = (0.32, 0.45, 0.08). The least direct gap lies at a point near k = (0.8, 0, −0.03). Here k is in the reciprocal axes of the conventional cell."]}, "run_times": {"relaxation_and_ground_state": ["r²SCAN single point, 2 runs (9 atoms): 21 s (81 k-points, spin-polarised) and 21 s (375 k-points) on 4 vCPUs (Intel Xeon).", "r²SCAN relaxation (9 atoms, 81 k-points, 5 steps): 9 s on 4 vCPUs (AMD EPYC 9R45).", "r²SCAN single point with band energies, 3 runs (9 atoms, 81 k-points): from 11 s (bands at 35 k-points) to 16 s (bands at 76 k-points) on 4 vCPUs (AMD EPYC), summing to 42 s.", "Together these used 6.2 vCPU-minutes."]}}